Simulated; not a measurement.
{"formula": "C10H20O2Si", "space_group": "P-1", "property": "Bader charges", "method": {"name": "r²SCAN+rVV10, with Bader's analysis of the density", "program": "our DFT code", "known_error": "In our tests on over 100 crystals, our DFT code's and VASP's mean charges of an element differed by 0.01 e in the median, and by about 0.3 e at most, in perchlorates, where our DFT code's match a calculation with all the electrons."}, "notes": ["Sites are numbered by element in the order of the structure's list, and are given only where an element's atoms differ by 0.05 e or more.", "A Bader charge is not an oxidation state: in a salt it's usually smaller, and in an alloy it also counts how the atoms share the space.", "Our own script averages the atoms' charges, and gives any maximum of the density on a bond between two like atoms of a non-metal or metalloid to those atoms.", "The remaining notes are on the crystal's structure and ground state.", "In a crystal of molecules, the gap in r²SCAN+rVV10 was typically 35 to 45% narrower than by G₀W₀ in our tests."], "structure": {"cell": {"a": 5.038, "b": 9.949, "c": 11.018, "alpha": 107.26, "beta": 97.96, "gamma": 97.78}, "sites": [["H", "2i", 0.0598, 0.0232, 0.3517], ["H", "2i", 0.0592, 0.3978, 0.6083], ["H", "2i", 0.1041, 0.8456, 0.4511], ["H", "2i", 0.0964, 0.8974, 0.972], ["H", "2i", 0.1987, 0.4663, 0.9416], ["H", "2i", 0.2095, -0.0172, 0.2138], ["H", "2i", 0.2318, 0.2703, 0.3896], ["H", "2i", 0.1913, 0.7033, 0.7155], ["H", "2i", 0.25, 0.0991, 0.8954], ["H", "2i", 0.2214, 0.5734, 0.4878], ["H", "2i", 0.208, 0.7294, 0.2037], ["H", "2i", 0.3622, 0.2214, 0.2462], ["H", "2i", 0.3173, 0.1986, 0.5691], ["H", "2i", 0.3506, 0.8273, 0.5714], ["H", "2i", 0.3703, -0.0166, 0.7693], ["H", "2i", 0.4401, 0.3883, 0.0681], ["H", "2i", 0.4129, 0.8634, 0.9316], ["H", "2i", 0.4775, 0.5297, 0.3239], ["H", "2i", 0.4634, 0.3123, 0.8044], ["H", "2i", 0.5117, 0.9262, 0.3832], ["Si", "2i", 0.0683, 0.4147, 0.1625], ["C", "2i", 0.0714, 0.047, 0.2617], ["C", "2i", 0.0537, 0.7381, 0.7831], ["C", "2i", 0.1771, 0.2085, 0.2866], ["C", "2i", 0.1642, 0.625, 0.4157], ["C", "2i", 0.2099, 0.9903, 0.8271], ["C", "2i", 0.2085, 0.8738, 0.892], ["C", "2i", 0.2701, 0.789, 0.4675], ["C", "2i", 0.2915, 0.5676, 0.2943], ["C", "2i", 0.3825, 0.7016, 0.2566], ["C", "2i", 0.4848, 0.8175, 0.3881], ["O", "2i", 0.211, 0.54, 0.8985], ["O", "2i", 0.2398, 0.364, 0.0434]], "relaxed_in": "r²SCAN+rVV10", "starting_structure": "a measured one from the Crystallography Open Database"}, "values": {"mean_charges_e": {"H": 0.06, "Si": 3.12, "C": -0.14, "O": -1.48}, "charges_of_unlike_sites_e": {"H1": 0.0, "H2": -0.02, "H3": -0.01, "H4": 0.0, "H5": 0.64, "H6": 0.0, "H7": 0.0, "H8": -0.01, "H9": 0.02, "H10": 0.0, "H11": -0.01, "H12": -0.02, "H13": -0.01, "H14": 0.0, "H15": -0.01, "H16": 0.65, "H17": 0.01, "H18": -0.01, "H19": 0.02, "H20": 0.01, "C1": 0.01, "C2": -0.73, "C3": 0.01, "C4": 0.0, "C5": 0.01, "C6": 0.01, "C7": 0.01, "C8": -0.73, "C9": 0.01, "C10": 0.02}, "mean_basin_volumes_Å3": {"H": 6.2, "Si": 3.6, "C": 9.0, "O": 18.2}}, "ground_state": {"method": "r²SCAN+rVV10", "program": "our DFT code", "energy_above_hull_meV_per_atom": 123, "magnetic_order": "none"}, "notes_on_the_results": {"notes": ["The remaining notes are on the crystal's structure and ground state.", "Its volume ends 11% smaller and its cell's c ends 7% shorter than in the measured structure from which it began. The calculation leaves out thermal and zero-point expansion."]}, "run_times": {"this_property": ["Our DFT code, r²SCAN+rVV10 single point with Bader charges (66 atoms, 84 k-points): 28 s on 16 vCPUs (AMD EPYC)."]}}